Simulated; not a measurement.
{"conductor": "Cu (fcc)", "boundary": "Σ5 (001) twist boundary", "disorientation_deg": 36.9, "guest": "Ag", "series": ["The resistance that guests add to the Σ5 (001) twist boundary of Cu (fcc)", "The resistance that Ag adds to conductors' grain boundaries"], "method": "Landauer transmission at zero bias between two semi-infinite perfect crystals, from plane-wave PAW DFT in our DFT code, in r²SCAN, PBEsol and LAK (the meta-GGA of Lebeda, Aschebrock and Kümmel), all on one structure. The junction's potential comes from a slab of 140 atoms, with about 15 Å or more of each crystal, k-points that span 38 Å or more, a Gaussian smearing of 0.1 eV and no search for lower electronic states. Each crystal's potential comes from a bulk run of its own. The plane waves fade out smoothly around 450 eV in r²SCAN, 360 eV in PBEsol and 570 eV in LAK. The conductance per area, G, is averaged over the electrons' energies at 300 K, with the atoms at rest, and is summed over 1,188 inequivalent k-points in r²SCAN, which the program refined. With G₁ and G₂ the perfect crystals' ballistic conductances, the specific resistance is 1/G − (1/G₁ + 1/G₂)/2, a formula that takes the arriving electrons' directions to be randomised. 1 fΩ m² is 10⁻¹⁵ Ω m². Those sizes and methods are of the cell with 3.13 guests per nm². The clean boundary has the same cutoffs, in its own repeat.", "structure_found_by": "The clean boundary is flat, ordered and at 0 K. 11,328 trials on interatomic potentials, ranked by the learned potential PET-MAD, proposed its forms. r²SCAN relaxed the best in a periodic bicrystal, whose boundaries are about 14 Å apart, and this is the lowest that ended soundly, or the simplest that ties with it. It was then set between two perfect crystals at r²SCAN's lattice, which were held at the offset of that bicrystal's grains, and r²SCAN relaxed the 22 Å between them again, in a slab with about 7 Å or more of each. At 1.56 guests per nm², a learned potential proposed the guest's sites, r²SCAN relaxed 7 of them, and the lowest sound one was taken. Each denser cell starts from that site in a smaller repeat, with no new search, so it needn't be the lowest form at its coverage, and whether it would form wasn't calculated. Every cell was relaxed as a bicrystal with guests at one of its two boundaries, whose grains could part and slide, and then between perfect crystals as the clean one was. The guests are an ordered array, and not a random one. The dilute guest had no moment over 0.1 μB, so no cell has spin.", "tests": "On 15 ordered grain boundaries in 11 conductors, 25 Å of each crystal in the slab changed the resistance by at most 0.5%. Relaxing a region about 10 Å thicker around each of those boundaries changed its resistance by at most 2%. As a second code, SIESTA with TBtrans repeated 200 of our smaller ordered boundaries in PBEsol, on the same structures and by the same formula. Of those, 95 had a guest, and 183 were drawn at random. It gave no result on 2 more. Our DFT code's whole resistance differed from SIESTA's by a median 1.3%, and by at most 20%. In seven null tests, in which the guest was the host's own atom in a shaken supercell, the resistance came within 1.5% of the clean boundary's, and our margin for a real change is twice that. Without the refined run, what the guests add in the main method moved by a median 0.2% of the clean boundary's resistance, and by at most 3%, in 51 cells of 19 cases. A null test at copper's coherent twin was then 3.6% off, so without that run the margin is 7% at a boundary that reflects under a tenth.", "lab_check": "We found no usable measurement of what a known amount of an impurity adds to a boundary's resistance. On elemental metals' clean boundaries this method missed its lab check, as in earlier studies, since real polycrystals resisted up to several times as much.", "the_dilute_site": {"about": "In r²SCAN, PBEsol and RPBE, on r²SCAN's structures, scaled to each method's lattice, at a fixed length and at 0 K. A negative energy favours the boundary over the guest's lowest site in the bulk. In 20 tests, twice the area moved such an energy by about 0.04 eV on average (3 to 6% of the mean size), and by 0.2 eV at most. The lab check above isn't of these energies.", "sort": "in place of Cu", "distance_from_the_boundary's_plane_A": 0.83, "segregation_energy_eV": {"r²SCAN": -0.52, "PBEsol": -0.51, "RPBE": -0.44}}, "by_coverage": [{"guests_per_nm2": 1.56, "guests'_spacing_along_their_rows_and_between_those_A": [8.0, 8.0], "doubts": ["Some of these results are doubtful; see the notes after them."], "results": {"r²SCAN": {"specific_resistance_fOhm_m2": 0.16, "conductance_per_fOhm_m2": 0.9403, "perfect_crystal's_ballistic_conductance_per_fOhm_m2": 1.11, "percent_of_channels_reflected": 15.1, "percent_that_must_reflect_for_want_of_a_channel_at_the_same_wavevector_of_this_cell": 2.0, "program's_estimate_of_the_k_sum's_error_in_the_conductance_percent": 0.2}, "PBEsol": {"specific_resistance_fOhm_m2": 0.162, "conductance_per_fOhm_m2": 0.9414, "perfect_crystal's_ballistic_conductance_per_fOhm_m2": 1.11, "percent_of_channels_reflected": 15.2, "percent_that_must_reflect_for_want_of_a_channel_at_the_same_wavevector_of_this_cell": 2.0, "program's_estimate_of_the_k_sum's_error_in_the_conductance_percent": 0.2}, "LAK": {"specific_resistance_fOhm_m2": 0.159, "conductance_per_fOhm_m2": 0.9393, "perfect_crystal's_ballistic_conductance_per_fOhm_m2": 1.1, "percent_of_channels_reflected": 14.9, "percent_that_must_reflect_for_want_of_a_channel_at_the_same_wavevector_of_this_cell": 2.0, "program's_estimate_of_the_k_sum's_error_in_the_conductance_percent": 0.2}}, "clean_boundary's_specific_resistance_fOhm_m2": {"r²SCAN": 0.158, "PBEsol": 0.16, "LAK": 0.156}, "added_resistance_fOhm_m2": {"r²SCAN": 0.002, "PBEsol": 0.001, "LAK": 0.002}, "added_as_percent_of_the_clean": {"r²SCAN": 1, "PBEsol": 1, "LAK": 2}, "agreement": "The change is within our margin of 3% in every method.", "in_r²SCAN": {"guest's_neighbours_within_1.25_times_its_shortest_bonds_A": {"Cu": [2.65, 2.65, 2.66, 2.66, 2.67, 2.67, 2.68, 2.68, 2.69, 2.69, 2.7, 2.7]}, "widening_over_the_clean_boundary_A": 0.06, "grains'_slide_from_the_start_A": 0.04, "largest_change_in_a_distance_under_3.5_A_from_the_start_A": 0.04, "guest's_Bader_charge_e": -0.12}, "notes_on_the_results": {"doubts": ["In r²SCAN and PBEsol and LAK this cell or the clean one lacks the second, refined self-consistent run, so their difference is less sure."]}}, {"guests_per_nm2": 3.13, "guests'_spacing_along_their_rows_and_between_those_A": [5.7, 5.7], "doubts": ["Some of these results are doubtful; see the notes after them."], "results": {"r²SCAN": {"specific_resistance_fOhm_m2": 0.164, "conductance_per_fOhm_m2": 0.9372, "perfect_crystal's_ballistic_conductance_per_fOhm_m2": 1.11, "percent_of_channels_reflected": 15.3, "percent_that_must_reflect_for_want_of_a_channel_at_the_same_wavevector_of_this_cell": 5.0, "program's_estimate_of_the_k_sum's_error_in_the_conductance_percent": 0.3}, "PBEsol": {"specific_resistance_fOhm_m2": 0.165, "conductance_per_fOhm_m2": 0.9381, "perfect_crystal's_ballistic_conductance_per_fOhm_m2": 1.11, "percent_of_channels_reflected": 15.5, "percent_that_must_reflect_for_want_of_a_channel_at_the_same_wavevector_of_this_cell": 5.0, "program's_estimate_of_the_k_sum's_error_in_the_conductance_percent": 0.3}, "LAK": {"specific_resistance_fOhm_m2": 0.163, "conductance_per_fOhm_m2": 0.9361, "perfect_crystal's_ballistic_conductance_per_fOhm_m2": 1.1, "percent_of_channels_reflected": 15.2, "percent_that_must_reflect_for_want_of_a_channel_at_the_same_wavevector_of_this_cell": 5.0, "program's_estimate_of_the_k_sum's_error_in_the_conductance_percent": 0.3}}, "clean_boundary's_specific_resistance_fOhm_m2": {"r²SCAN": 0.158, "PBEsol": 0.16, "LAK": 0.156}, "added_resistance_fOhm_m2": {"r²SCAN": 0.006, "PBEsol": 0.005, "LAK": 0.006}, "added_as_percent_of_the_clean": {"r²SCAN": 4, "PBEsol": 3, "LAK": 4}, "agreement": "All 3 methods with a value have it raise the resistance, by 3% to 4%.", "in_r²SCAN": {"guest's_neighbours_within_1.25_times_its_shortest_bonds_A": {"Cu": [2.66, 2.67, 2.67, 2.67, 2.68, 2.68, 2.68, 2.68, 2.7, 2.7, 2.7, 2.71]}, "widening_over_the_clean_boundary_A": 0.11, "grains'_slide_from_the_start_A": 0.01, "largest_change_in_a_distance_under_3.5_A_from_the_start_A": 0.07, "guest's_Bader_charge_e": -0.11}, "notes_on_the_results": {"doubts": ["In r²SCAN and PBEsol and LAK this cell or the clean one lacks the second, refined self-consistent run, so their difference is less sure."]}}], "the_boundary": {"about": "In r²SCAN, for the clean boundary in the periodic bicrystal. A bond joins atoms within 3.05 Å. An atom is disturbed if its neighbours lie, as a root mean square, over a tenth of the shortest bond from their places in either grain.", "lattice_constants_A": [3.576, 3.576, 3.576], "energy_J_m2": 0.824, "excess_volume_A3_per_A2": 0.3, "repeat's_area_A2": 32.0, "the_boundary's_plane_is": "no mirror or glide plane", "disturbed_atoms_per_nm2": 31.3, "net_bonds_missing_per_nm2": 25.0, "shortest_distances_A": {"bicrystal": {"Cu–Cu": 2.35}, "bulk": {"Cu–Cu": 2.53}}}, "structure_at_3.13_guests_per_nm2": {"guest's_place_among_the_atoms_between_counted_from_0": 29, "repeat_in_the_plane_A": [[5.6536, 0.0, 0.0], [0.0, 5.6536, 0.0]], "lower_crystal": {"fills_the_heights_below_A": 2.834, "vectors_A": [[-1.1307, 2.2614, 0.0], [-2.2614, -1.1307, 0.0], [1.6961, -0.5654, 1.7878]], "atoms_A": [["Cu", 3.691, 5.37, 5.516]]}, "atoms_between_A": [["Cu", 1.996, 0.281, 3.731], ["Cu", 5.388, 4.805, 3.731], ["Cu", 3.127, 3.674, 3.731], ["Cu", 0.865, 2.543, 3.731], ["Cu", 4.258, 1.412, 3.731], ["Cu", 3.693, 5.369, 5.524], ["Cu", 1.431, 4.241, 5.524], ["Cu", 4.824, 3.109, 5.524], ["Cu", 2.562, 1.978, 5.521], ["Cu", 0.299, 0.847, 5.524], ["Cu", 4.257, 1.412, 7.311], ["Cu", 1.997, 0.283, 7.311], ["Cu", 0.868, 2.543, 7.311], ["Cu", 3.128, 3.673, 7.311], ["Cu", 5.389, 4.805, 7.318], ["Cu", 3.689, 5.372, 9.1], ["Cu", 1.437, 4.238, 9.1], ["Cu", 4.823, 3.104, 9.1], ["Cu", 0.303, 0.852, 9.1], ["Cu", 2.563, 1.978, 9.101], ["Cu", 5.39, 4.805, 10.864], ["Cu", 3.129, 3.668, 10.894], ["Cu", 0.874, 2.543, 10.895], ["Cu", 1.998, 0.288, 10.895], ["Cu", 4.254, 1.412, 10.895], ["Cu", 1.407, 4.383, 12.702], ["Cu", 4.97, 3.135, 12.702], ["Cu", 0.158, 0.822, 12.705], ["Cu", 3.72, 5.225, 12.704], ["Ag", 2.566, 1.978, 12.929], ["Cu", 5.397, 4.807, 14.668], ["Cu", 2.038, 3.685, 14.908], ["Cu", 0.867, 1.447, 14.909], ["Cu", 4.274, 2.514, 14.909], ["Cu", 3.105, 0.279, 14.911], ["Cu", 0.305, 3.135, 16.644], ["Cu", 1.418, 5.368, 16.644], ["Cu", 3.726, 4.248, 16.644], ["Cu", 4.839, 0.827, 16.645], ["Cu", 2.571, 1.982, 16.679], ["Cu", 3.136, 0.28, 18.439], ["Cu", 0.871, 1.417, 18.439], ["Cu", 2.008, 3.682, 18.439], ["Cu", 4.273, 2.545, 18.439], ["Cu", 5.399, 4.808, 18.451], ["Cu", 2.572, 1.982, 20.223], ["Cu", 3.703, 4.242, 20.23], ["Cu", 1.442, 5.375, 20.23], ["Cu", 4.833, 0.851, 20.23], ["Cu", 0.312, 3.112, 20.23], ["Cu", 4.268, 2.546, 22.018], ["Cu", 3.137, 0.286, 22.018], ["Cu", 2.008, 3.678, 22.018], ["Cu", 0.877, 1.417, 22.018], ["Cu", 5.4, 4.809, 22.02], ["Cu", 0.312, 3.113, 23.811], ["Cu", 4.834, 0.852, 23.811], ["Cu", 3.703, 4.243, 23.811], ["Cu", 2.573, 1.982, 23.81], ["Cu", 1.443, 5.375, 23.811]], "upper_crystal": {"fills_the_heights_above_A": 24.707, "vectors_A": [[-2.2614, 1.1307, 0.0], [-1.1307, -2.2614, 0.0], [1.6961, 0.5654, 1.7878]], "atoms_A": [["Cu", 2.573, 1.983, 20.238]]}}, "run_times": ["r²SCAN relaxation between two leads, in our DFT code (100 atoms): 19 s on one H200.", "r²SCAN relaxation of a bicrystal and its third vector, in our DFT code, 2 runs (150 atoms): 115 to 191 s each on 32 vCPUs (AMD EPYC).", "r²SCAN relaxation between two leads, in our DFT code, 2 runs (100 to 200 atoms): 117 to 836 s each on 32 vCPUs (AMD EPYC, AMD EPYC 9755).", "r²SCAN transmission in our DFT code, in which at least one calculation stopped for want of memory (280 atoms): 1,319 s on 32 vCPUs (AMD EPYC 9755).", "r²SCAN transmission in our DFT code (280 atoms): 456 s on one H100.", "PBEsol transmission in our DFT code, 3 runs (140 to 280 atoms): 2,171 to 8,742 s each on 32 vCPUs (AMD EPYC 9755, Intel Xeon).", "LAK transmission in our DFT code, in which at least one calculation stopped for want of memory: 1,116 s on 32 vCPUs (AMD EPYC 9755).", "LAK transmission in our DFT code (280 atoms): 733 s on one H100.", "r²SCAN transmission in our DFT code, 2 runs (140 atoms): 1,951 to 4,206 s each on 32 vCPUs (AMD EPYC 9755, Intel Xeon).", "LAK transmission in our DFT code, 2 runs (140 atoms): 1,761 to 9,316 s each on 32 vCPUs (AMD EPYC, Intel Xeon).", "r²SCAN relaxation of a bicrystal and its third vector, in our DFT code, 2 runs (75 atoms): 81 to 178 s each on 16 vCPUs (AMD EPYC, Intel Xeon 6975P-C)."]}